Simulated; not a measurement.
{"formula": "Sr5Ag4In", "space_group": "P4/mmm", "property": "relaxed structure and formation energy", "method": {"name": "r²SCAN", "program": "dft", "known_error": "On alloys and other crystals with few anions or none in our tests, it missed measured formation enthalpies by 0.05 eV per atom and volumes by 1.5% on average. Its competing phases and elements may have used any of our builds. Put on one zero, their energies agreed within 0.13 meV per atom in nine of ten, but about one magnetic run in fifty ended in another state."}, "notes": ["A learned potential took the relaxation's first steps, and DFT finished it. No distortion of lower symmetry was looked for, except any that an order of spins or orbitals brings, so the crystal may be unstable against one.", "The hull is built from a list of measured and predicted phases of these elements, in the same method. Most of those were relaxed by a learned potential and then loosely by DFT, which in a few left the potential's cell as it was.", "In our tests the cohesive energies of 22 transition metals missed by 0.4 eV per atom on average, and a compound carries its elements' errors in proportion.", "The states at the Fermi level are averaged over about 0.1 eV.", "A label such as Sr1 counts that element's sites, in the structure's order.", "The formation energy is relative to fcc Sr (ferromagnetic in r²SCAN, unlike the real metal; the moments lower that metal by about 8 meV per Sr atom), fcc Ag and tetragonal In.", "Our list of phases has no other structure of this formula, so none was compared."], "structure": {"cell": {"a": 3.916, "c": 19.826}, "sites": [["Sr", "1a", 0, 0, 0], ["Sr", "2g", 0, 0, 0.1951], ["Sr", "2g", 0, 0, 0.3925], ["Ag", "2h", 0.5, 0.5, 0.0967], ["Ag", "2h", 0.5, 0.5, 0.2935], ["In", "1d", 0.5, 0.5, 0.5]], "relaxed_in": "r²SCAN", "before_relaxation": {"source": "a calculated one from the Alexandria database", "space_group": "P4/mmm", "cell": {"a": 3.965, "c": 19.835}, "sites": [["Sr", "1a", 0, 0, 0], ["Sr", "2g", 0, 0, 0.1957], ["Sr", "2g", 0, 0, 0.3938], ["Ag", "2h", 0.5, 0.5, 0.0976], ["Ag", "2h", 0.5, 0.5, 0.2939], ["In", "1d", 0.5, 0.5, 0.5]]}}, "values": {"formation_energy_eV_per_atom": -0.291, "energy_above_hull_meV_per_atom": 53, "cohesive_energy_eV_per_atom": 2.58, "band_gap_eV": 0.0, "states_at_fermi_level_per_eV_per_atom": 0.7, "unenhanced_sommerfeld_coefficient_mJ_per_K2_per_mol_of_atoms": 1.65, "density_g_per_cm3": 5.38, "volume_Å3_per_atom": 30.41, "magnetic_order": "none", "dimensions_of_bonding": 3, "is_polar": false, "nearest_neighbours_Å": {"Sr–Ag": 3.37, "Sr–In": 3.49}, "neighbours": {"Sr1": "8 Ag at 3.37 Å and 6 Sr (2 at 3.87 and 4 at 3.92 Å)", "Sr2": "8 Ag at 3.39 Å and 6 Sr (1 at 3.87, 1 at 3.91 and 4 at 3.92 Å)", "Sr3": "4 Ag at 3.39 Å, 4 In at 3.49 Å and 5 Sr (1 at 3.91 and 4 at 3.92 Å)", "Ag1": "8 Sr (4 at 3.37 and 4 at 3.39 Å)", "Ag2": "8 Sr at 3.39 Å", "In": "8 Sr at 3.49 Å"}, "shortest_distances_of_other_pairs_Å": {"Ag–Ag": 3.83, "In–In": 3.92}, "lowest_mixture_of_other_formulas": [{"formula": "SrAg", "space_group": "Pnma", "share_of_atoms": 0.8, "formation_energy_eV_per_atom": -0.289, "structure_is_from": "the Materials Project"}, {"formula": "SrIn", "space_group": "Fdd2", "share_of_atoms": 0.2, "formation_energy_eV_per_atom": -0.564, "structure_is_from": "the Materials Project"}], "energy_above_that_mixture_meV_per_atom": 53}, "notes_on_the_results": {"notes": ["No lower state came from starting with parallel spins."]}, "run_times": {"relaxation_and_ground_state": ["The learned potential PET-MAD, first guess at the structure, which DFT may not use (10 atoms): 19 s on 4 vCPUs (AMD EPYC).", "r²SCAN single point, 5 runs (10 atoms): from 11 s (100 k-points, light settings) to 28 s (32 k-points, spin-polarised) on 4 vCPUs (AMD EPYC), summing to 98 s.", "r²SCAN relaxation (10 atoms, 128 k-points, 4 steps): 9 s on 16 vCPUs (AMD EPYC).", "r²SCAN single point with band energies (10 atoms, 144 k-points, bands at 96 k-points): 16 s on 16 vCPUs (AMD EPYC).", "Together these used 14 vCPU-minutes."]}}